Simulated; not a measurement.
{"formula": "BaPbF6", "space_group": "R-3", "property": "point defect", "of": {"defect": "interstitial H"}, "method": {"name": "HSE06 supercell at one k-point, with the atoms held where r²SCAN left them after a search in PBEsol, and corrected for its size", "program": "VASP 6.6.1, with our DFT code for the band gap and the permittivities, and pydefect 0.10.1 for the correction"}, "notes": ["Charges from +1 to −1 were calculated, in a supercell of 64 atoms whose images lie 10.0 Å apart. There, at one mean-value k-point, away from Γ, VASP relaxed ten defect structures with PBEsol, and then, with r²SCAN, the best at each charge that the defect held. A relaxation stops, often at its first step in the second functional, once it is predicted to gain under 4 meV more in the first or 8 meV in the second, and that gain is counted. One that runs out of steps may have up to 50 meV left. The size correction (after Kumagai and Oba) uses a static permittivity of 9.2 to 9.9 by axis.", "Only its likeliest places were calculated, so a lower one may have been missed. Only the nearest neighbours are listed, so longer bonds may be left out.", "In such a compound of Pb, HSE06's gap may be too wide as well as too narrow, and the levels' depths err with it.", "The remaining notes are on the crystal's structure and ground state.", "The gap of a halide in r²SCAN is typically 25 to 35% too narrow, by our tests."], "structure": {"cell": {"a": 7.449, "c": 7.517}, "sites": [["Ba", "3a", 0, 0, 0], ["Pb", "3b", 0, 0, 0.5], ["F", "18f", 0.059, 0.2379, 0.6768]], "relaxed_in": "r²SCAN", "starting_structure": "a calculated one from the Materials Cloud three-dimensional crystals database, as copied in the data set Massive Atomic Diversity"}, "values": {"host_band_gap_eV": 5.36, "stable_charges": [1, -1], "transition_levels": [{"charges": "+1/-1", "above_valence_band_eV": 4.33, "below_conduction_band_eV": 1.03}]}, "ground_state": {"method": "r²SCAN", "program": "our DFT code", "energy_above_hull_meV_per_atom": 0, "magnetic_order": "none"}, "notes_on_the_results": {"notes": ["VASP then ran HSE06 on three of the defect's structures and on the perfect cell, with the atoms held. Those are the states that were stable in r²SCAN or might become so, and the hybrid hasn't tested any other charge. The valence-band top is the perfect cell's highest level, moved by r²SCAN's step from its k-point to the true top, and the gap of 5.4 eV is HSE06's by our DFT code. These values leave out spin–orbit coupling, which widens the ground state's gap by 0.02 eV.", "As the Fermi level rises through the gap, the defect's charge goes from +1 to −1. (+1/−1) lies 4.33 eV above the valence-band top and 1.03 eV below the conduction-band bottom. It takes more than one electron at once (negative U), and there the charge 0 lies 0.47 eV higher.", "Counting from the valence-band top, the study from r²SCAN's energies, in the same gap, has (+1/−1) at 4.19 eV.", "At a charge of +1, it has 2 F at 1.15 Å. At a charge of −1, it has 2 F at 1.15 Å, and 3 F atoms have moved 0.8 to 0.9 Å off their sites."], "on_the_method": {"known_error": "This sort of defect wasn't checked systematically, but donors' levels deeper than 0.1 eV were 0.3 eV from measured ones on average, and anion vacancies' 0.5 eV."}}, "run_times": {"this_property": ["Our DFT code, r²SCAN single point (8 atoms, 81 k-points): 6 s on 4 vCPUs (AMD EPYC).", "Our DFT code, HSE06 single point with band energies (8 atoms, 54 k-points, bands at 2 k-points): 19 s on 16 vCPUs (AMD EPYC).", "Our DFT code, r²SCAN single point with band energies (8 atoms, 160 k-points, bands at 4 k-points): 8 s on 4 vCPUs (AMD EPYC).", "Our DFT code, r²SCAN DFPT Γ-point phonons, permittivity and Born charges with their ground state (8 atoms, 81 k-points, further k-points of its own for the field's response): 16 s on 16 vCPUs (AMD EPYC).", "pydefect, finite-size charge corrections, 12 runs: 2 to 3 s each on 4 vCPUs, summing to 28 s.", "Its runs, timed or not, include those on the perfect crystal, and the semilocal search for the defect's structures."]}}